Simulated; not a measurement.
{"property": "formation energy and charge levels of a defect in a 2D semiconductor or insulator", "host": "monolayer ZrS₂ (1T)", "formula": "ZrS2", "defect": "an interstitial of Ti inside the layer", "symbol": "Ti_i", "series": ["Interstitials in monolayer ZrS₂, with what is put in changing", "Monolayers with Ti as an interstitial, with the host changing"], "method": "Plane-wave PAW DFT in our DFT code, on a free-standing monolayer that repeats only in its plane, with no symmetry and no vibrations. r²SCAN+rVV10 made 77 rough relaxations in a cell of 36 sites at one k-point, from different sites, remade bonds, random moves and net spins, and from the lowest neutral shapes among 120 relaxations in a learned potential. The search had no starts from the learned potential PET-MAD. In 3,051 other cases its starts gave a neutral form over 0.1 eV (4% of a typical gap) below the other first starts' in 1.0%, and such a form of another defect in 2.4%. That test covered only neutral states. r²SCAN+rVV10 relaxed the lowest few at each charge in the main cell of 108 sites at Γ, and HSE06, which has no dispersion here, relaxed the lowest few of those, and each charge's shape at the next. r²SCAN+rVV10 also tried HSE06's lowest. rev-vdW-DF2 relaxed only r²SCAN+rVV10's lowest, or failing that HSE06's. Each of these three functionals has its own lattice, which is held. Forces were brought under 0.025 eV/Å. The charges from −2 to +2 were tried. The screened hybrid is a single point on HSE06's structure. It is r²SCAN with a share of exact exchange that follows the sheet's calculated screening, from 9% at short range to 100% at long range. Spin–orbit coupling is only in the values that name it, which are single points with any moment along the normal. Each listed charge's lowest state in the main cell was tested by our DFT code's search for lower electronic states. A charged cell is corrected to a lone defect by our own form of the dielectric-slab correction (after Komsa and others, Phys. Rev. X 4, 031044), with r²SCAN+rVV10's static polarisabilities and the far atoms' potentials.", "lab_check_and_known_error": "This kind missed its lab check for levels, sites and ionisation energies, and passed it for the type of doping. The levels were measured by tunnelling in Mo and W dichalcogenides on substrates, while these sheets are free, and are themselves uncertain by 0.1 to 0.35 eV. With spin–orbit shifts added, HSE06's one-electron levels missed 21 measured depths by 0.30 eV on average (14% of the gap, against a mark of 10%), mostly by being shallower, and ordered 87% of clearly different pairs rightly. Its charge transition levels missed 12 by 0.29 eV (15%), the screened hybrid's by 0.27 (14%), and both ordered only 55% rightly. HSE06 had the measured type of doping in 24 of 26 cases, and the site, shape or spin in 10 of 14, some of them measured on thicker crystals, and two hosts' ionisation energies missed by 3% on average. Before doubtful measurements were set aside those were 25 of 29, 10 of 15 and, for three hosts, 6%. No formation energy was checked against a measurement. In r²SCAN+rVV10, and mostly in Mo and W dichalcogenides, a cell about twice as large moved formation energies and levels by 0.02 eV on average (under 1% of the mean energy or gap), though a shallow carrier's can move by 0.2. In that functional VASP repeated 49 formation energies to 0.02 eV on average (0.7% of their mean size), and 99 levels to under 0.01 eV (0.3% of the gap). In 59 cases from across this kind, a search with three times the starts found an HSE06 state that was over 0.1 eV lower (4% of a typical gap) at 10 of 195 charges, by up to 0.85 eV, though at none in a Mo or W dichalcogenide.", "definitions": "A defect counts as named while its guests stay near their sites and no other atom leaves its own by most of a bond. Other defects of the same atoms, such as swaps, weren't searched in full. Charge transition levels are thermodynamic, between the lowest shapes and spins found at each charge, and include the weakly screened energy of charging a sheet in vacuum. Of the band gaps, only the screened hybrid's and G₀W₀'s have that energy too, so a level just beyond another method's edge (a negative depth) can be inside a free sheet's gap. The screened hybrid's depths can be a few tenths of an eV too large, as its gap is mostly wider than G₀W₀'s and lacks spin–orbit coupling. A substrate or a dielectric would narrow the gap, and make donors and acceptors shallower. A carrier spreads over the cell if its mean weight on the outer half of the atoms is over 60% of that on all. A charge that is only such a carrier isn't counted, and a method that doesn't hold a charge has no value for its levels. A defect that is positive at mid-gap acts as a donor, and one that is negative as an acceptor, while a neutral one may still be a deep trap. There two charges are given where a level lies within 0.1 eV, and a neutral defect's spread carrier counts as given up. The screening length is 2π times the in-plane polarisability. One-electron levels are Kohn–Sham eigenvalues above that method's valence band, aligned by the far atoms with no charge correction. They're among the ten bands on either side of the last filled one, less those that spread over the cell. Without spin or spin–orbit coupling each holds two electrons. HSE06's solid reservoirs have r²SCAN+rVV10's cells, which are scaled to its own minimum unless they hold layers, chains or molecules. In a limit that is rich in one of the host's elements, the monolayer sets the other's, and no further compound is considered. A method in which the monolayer is unstable against its elements has no such limits. Heights count from the bent sheet, and nearest atoms are in Å from the defect's middle, with z along the normal. Moments are Hirshfeld's. A small v is a vacancy.", "notes": ["In HSE06 and r²SCAN+rVV10 neutral Ti_i is metastable, since the same atoms are lower as another defect, which is described at the end. No barrier between them was calculated, and no other neutral value is of that form.", "Ti_i(0) is counted, in r²SCAN+rVV10 and the runs that start from it, with a net spin of 2 μB.", "Ti_i(0) has another spin within 0.05 eV in HSE06, so its spin is undecided.", "At the charge -1, r²SCAN+rVV10 didn't hold a further electron at the defect.", "At the charge -2, r²SCAN+rVV10 didn't hold a further electron at the defect.", "The charge +3 wasn't tried, and may be stable too."], "host_values": {"lattice_constants_Å": {"HSE06": [3.678], "r²SCAN+rVV10": [3.678], "rev-vdW-DF2": [3.664]}, "bonds_in_HSE06_Å": {"Zr–S": [2.56]}, "band_gap_eV": {"HSE06": 2.05, "screened hybrid": 2.86, "r²SCAN+rVV10": 1.54, "rev-vdW-DF2": 1.14, "r²SCAN+rVV10 with spin–orbit coupling": 1.49, "G₀W₀ from r²SCAN, on HSE06's structure": 2.77}, "valence_band_from_the_vacuum_eV": {"HSE06": -7.11, "screened hybrid": -7.51, "r²SCAN+rVV10": -6.8, "rev-vdW-DF2": -6.59, "r²SCAN+rVV10 with spin–orbit coupling": -6.76}, "static_screening_length_in_r²SCAN+rVV10_Å": 122.3, "carriers_trapped_by_the_perfect_sheet": {"about": "In the same cells and methods, the sheet with no defect was searched for a pair of holes or of electrons that traps itself, from joined atoms and broken bonds, and in HSE06 for a single carrier, from a few distortions. A positive depth means that they are lower trapped than in the band, and a negative one that the state is metastable. No barrier to trapping was calculated, and none of this was checked against a measurement.", "states": [{"carriers": "two holes", "structure_in_HSE06": "Of the host's atoms, these have drawn together: S–S from 3.68 to 2.08 Å. Of the host's atoms, these have drawn apart: S–Zr from 2.56 to 3.67 Å (×2). The sheet bends by 0.3 Å across the cell.", "transition": "(+2/0)", "above_the_valence_band_eV": {"HSE06": -0.04, "screened hybrid": 0.24, "r²SCAN+rVV10": -0.44}}]}, "formation_energy_eV_per_formula_unit": {"HSE06": -5.29, "r²SCAN+rVV10": -5.19, "rev-vdW-DF2": -4.7}}, "formation_energy_when_neutral_eV": {"caution": "Some of these results are doubtful; see the notes after them.", "from hcp Ti": {"HSE06": 0.87, "r²SCAN+rVV10": 0.91, "rev-vdW-DF2": 0.7}, "notes_on_the_results": {"caution": ["The defect overlaps its images, so this value depends on the cell's size. In r²SCAN+rVV10 it moves by +0.17 eV from Γ to the zone's boundary. In r²SCAN+rVV10 and rev-vdW-DF2 a carrier spreads over the cell, unlike in HSE06. At the charge 0, r²SCAN+rVV10 has another shape or spin than HSE06, and rev-vdW-DF2 starts from that. At the charge 0 the same atoms were 0.8 eV lower as another defect, in HSE06, which isn't counted."]}}, "energy_released_as_the_free_neutral_atom_joins_the_sheet_eV": {"HSE06": 3.22, "r²SCAN+rVV10": 3.96, "rev-vdW-DF2": 4.7}, "charge_with_the_Fermi_level_at_mid_gap": {"HSE06": "+2", "screened hybrid": "+2", "r²SCAN+rVV10": "+2", "rev-vdW-DF2": "+2 or +1"}, "charges_stable_within_the_gap": {"HSE06": [2, 1, 0], "screened hybrid": [2, 1, 0]}, "charge_transition_levels": [{"transition": "(+2/+1)", "caution": "Some of these results are doubtful; see the notes after them.", "from_the_vacuum_eV": {"HSE06": -5.81, "screened hybrid": -5.85, "r²SCAN+rVV10": -5.86, "rev-vdW-DF2": -5.95, "r²SCAN+rVV10 with spin–orbit coupling": -5.86}, "above_the_valence_band_eV": {"HSE06": 1.3, "screened hybrid": 1.65, "r²SCAN+rVV10": 0.94, "rev-vdW-DF2": 0.65, "r²SCAN+rVV10 with spin–orbit coupling": 0.9}, "below_the_conduction_band_eV": {"HSE06": 0.75, "screened hybrid": 1.2, "r²SCAN+rVV10": 0.6, "rev-vdW-DF2": 0.49, "r²SCAN+rVV10 with spin–orbit coupling": 0.6}, "notes_on_the_results": {"caution": ["In rev-vdW-DF2 a carrier spreads over the cell, unlike in HSE06. At the charge +2 the same atoms were 0.2 eV lower as another defect, in r²SCAN+rVV10's rough search, which isn't counted. At the charge +1 the same atoms were 0.3 eV lower as another defect, in r²SCAN+rVV10's rough search, which isn't counted."]}}, {"transition": "(+1/0)", "caution": "Some of these results are doubtful; see the notes after them.", "from_the_vacuum_eV": {"HSE06": -5.32, "screened hybrid": -5.35, "r²SCAN+rVV10": -5.45, "rev-vdW-DF2": -5.61, "r²SCAN+rVV10 with spin–orbit coupling": -5.45}, "above_the_valence_band_eV": {"HSE06": 1.79, "screened hybrid": 2.15, "r²SCAN+rVV10": 1.35, "rev-vdW-DF2": 0.98, "r²SCAN+rVV10 with spin–orbit coupling": 1.31}, "below_the_conduction_band_eV": {"HSE06": 0.26, "screened hybrid": 0.7, "r²SCAN+rVV10": 0.18, "rev-vdW-DF2": 0.16, "r²SCAN+rVV10 with spin–orbit coupling": 0.18}, "notes_on_the_results": {"caution": ["In r²SCAN+rVV10, rev-vdW-DF2 and r²SCAN+rVV10 with spin–orbit coupling a carrier spreads over the cell, unlike in HSE06. At the charge 0, r²SCAN+rVV10 has another shape or spin than HSE06, and rev-vdW-DF2 starts from that. At the charge +1 the same atoms were 0.3 eV lower as another defect, in r²SCAN+rVV10's rough search, which isn't counted. At the charge 0 the same atoms were 0.8 eV lower as another defect, in HSE06, which isn't counted."]}}], "agreement_of_the_methods": "HSE06, r²SCAN+rVV10 and rev-vdW-DF2 agree on the sign of the formation energy from the elements, and span 0.21 eV, or 23% of the largest. HSE06, screened hybrid, r²SCAN+rVV10 and rev-vdW-DF2 agree on its charge at mid-gap, though a level lies close to there. From the vacuum, the 4 functionals' (+2/+1) levels span 0.14 eV, or 7% of HSE06's gap. From the vacuum, the 4 functionals' (+1/0) levels span 0.29 eV, or 14% of HSE06's gap.", "states": [{"charge": 2, "method": "HSE06", "net_spin_μB": 0, "structure": "One Zr lies 1.38 Å along the normal and 0.55 Å sideways from a site of Zr, with 4 S at 2.43 (×2), 2.46 and 2.51 Å, 1 Ti at 2.83 Å and 4 Zr at 3.52 (×2) and 4.10 (×2) Å. From it, that site's other neighbours are 2 S at 4.21 Å. One Ti lies 1.12 Å along the normal and 0.59 Å sideways from a site of Zr, with 4 S at 2.30 (×2), 2.35 and 2.42 Å and 3 Zr at 2.83 and 3.40 (×2) Å. The sheet bends by 0.4 Å across the cell.", "Bader_charges_e": ["Zr +1.89", "Ti +1.59"], "one_electron_levels_in_the_gap_eV": {"HSE06": ["0.68: up, filled, 42% on Ti, 34% on Zr, 24% on S", "0.68: down, filled, 42% on Ti, 34% on Zr, 24% on S"], "r²SCAN+rVV10 with spin–orbit coupling": ["0.70 (×2): filled"]}, "charge_correction_eV": 1.9, "nearest_atoms": ["Zr 0.49 -0.28 -1.50", "Ti -0.50 0.29 1.09", "S 1.51 -0.87 0.71", "S -1.59 0.92 -0.98", "S 0.14 2.41 1.71", "S -2.02 -1.32 1.71", "S -0.11 -2.60 -1.96", "S 2.19 1.39 -1.96", "Zr -1.81 3.31 0.24", "Zr -3.77 -0.09 0.24", "Zr 1.83 -3.34 -0.38", "Zr 3.81 0.09 -0.38", "S -3.60 2.08 1.60", "S 3.63 -2.10 -1.73", "Zr 1.91 3.29 -0.09", "Zr -1.89 -3.30 -0.09"], "next_states_found": [{"higher_by_eV": {"HSE06": 0.3}, "net_spin_μB": 2, "structure": "One Zr lies 1.28 Å along the normal and 0.55 Å sideways from a site of Zr, with 4 S at 2.42 (×2), 2.47 and 2.49 Å, 1 Ti at 2.81 Å and 4 Zr at 3.54 (×2) and 4.00 (×2) Å. From it, that site's other neighbours are 2 S at 4.19 Å. One Ti lies 1.18 Å along the normal and 0.59 Å sideways from a site of Zr, with 4 S at 2.34 (×2), 2.42 and 2.46 Å and 5 Zr at 2.81, 3.45 (×2) and 3.96 (×2) Å. The sheet bends by 0.4 Å across the cell."}]}, {"charge": 1, "method": "HSE06", "net_spin_μB": 1, "structure": "One Zr lies 1.35 Å along the normal and 0.49 Å sideways from a site of Zr, with 4 S at 2.45 (×2), 2.47 and 2.54 Å, 1 Ti at 2.74 Å and 4 Zr at 3.54 (×2) and 3.95 (×2) Å. From it, that site's other neighbours are 2 S at 4.20 Å. One Ti lies 1.10 Å along the normal and 0.53 Å sideways from a site of Zr, with 4 S at 2.34 (×2), 2.37 and 2.45 Å and 5 Zr at 2.74, 3.43 (×2) and 3.87 (×2) Å. The sheet bends by 0.4 Å across the cell.", "largest_moments_μB": ["Ti 0.40", "Zr 0.14", "Zr 0.10", "Zr 0.10"], "Bader_charges_e": ["Zr +1.77", "Ti +1.49"], "one_electron_levels_in_the_gap_eV": {"HSE06": ["0.72: up, filled, 42% on Ti, 36% on Zr, 22% on S", "1.33: up, filled, 37% on Zr, 35% on S, 28% on Ti", "0.97: down, filled, 41% on Zr, 38% on Ti, 21% on S"], "r²SCAN+rVV10 with spin–orbit coupling": ["0.68: filled", "0.88: filled", "1.21: filled"]}, "charge_correction_eV": 0.52, "nearest_atoms": ["Zr 0.44 -0.25 -1.44", "Ti -0.45 0.26 1.10", "S 1.58 -0.91 0.72", "S -1.66 0.96 -0.92", "S 0.11 2.42 1.77", "S -2.04 -1.31 1.77", "S 2.20 1.38 -1.94", "S -0.10 -2.59 -1.94", "Zr -1.83 3.30 0.31", "Zr -3.77 -0.07 0.31", "Zr 3.80 0.06 -0.38", "Zr 1.85 -3.32 -0.38", "Zr 1.83 3.16 -0.04", "Zr -1.82 -3.18 -0.04", "S 3.68 -2.12 -1.74", "S -3.66 2.11 1.67"], "next_states_found": [{"higher_by_eV": {"HSE06": 0.23}, "net_spin_μB": 1, "structure": "One Zr lies 1.36 Å along the normal and 0.56 Å sideways from a site of Zr, with 4 S at 2.43 (×2), 2.46 and 2.50 Å, 1 Ti at 2.82 Å and 4 Zr at 3.52 (×2) and 4.10 (×2) Å. From it, that site's other neighbours are 2 S at 4.20 Å. One Ti lies 1.12 Å along the normal and 0.59 Å sideways from a site of Zr, with 4 S at 2.30 (×2), 2.36 and 2.42 Å and 3 Zr at 2.82 and 3.41 (×2) Å. The sheet bends by 0.4 Å across the cell."}, {"higher_by_eV": {"HSE06": 0.35}, "net_spin_μB": 3, "structure": "One Zr lies 1.30 Å along the normal and 0.49 Å sideways from a site of Zr, with 4 S at 2.44 (×2) and 2.49 (×2) Å, 1 Ti at 2.80 Å and 4 Zr at 3.56 (×2) and 3.96 (×2) Å. From it, that site's other neighbours are 2 S at 4.21 Å. One Ti lies 1.11 Å along the normal and 0.78 Å sideways from a site of Zr, with 4 S at 2.38 (×2), 2.48 and 2.50 Å and 5 Zr at 2.80, 3.25 (×2) and 3.92 (×2) Å. The sheet bends by 0.3 Å across the cell."}]}, {"charge": 0, "method": "HSE06", "net_spin_μB": 0, "structure": "One Zr lies 1.35 Å along the normal and 0.43 Å sideways from a site of Zr, with 4 S at 2.47 (×2), 2.49 and 2.57 Å, 1 Ti at 2.67 Å and 4 Zr at 3.57 (×2) and 3.80 (×2) Å. From it, that site's other neighbours are 2 S at 4.19 Å. One Ti lies 1.06 Å along the normal and 0.50 Å sideways from a site of Zr, with 4 S at 2.34 (×2), 2.38 and 2.48 Å and 5 Zr at 2.67, 3.42 (×2) and 3.71 (×2) Å. The sheet bends by 0.5 Å across the cell.", "Bader_charges_e": ["Zr +1.63", "Ti +1.40"], "one_electron_levels_in_the_gap_eV": {"HSE06": ["1.05: filled, 41% on Zr, 39% on Ti, 20% on S", "1.55: filled, 46% on Zr, 31% on S, 23% on Ti"], "r²SCAN+rVV10 with spin–orbit coupling": ["0.66: filled", "0.85: filled", "1.18: filled"]}, "nearest_atoms": ["Zr 0.40 -0.23 -1.45", "Ti -0.41 0.24 1.05", "S 1.62 -0.94 0.69", "S -1.72 0.98 -0.93", "S 0.08 2.40 1.79", "S -2.03 -1.27 1.79", "S 2.22 1.35 -1.99", "S -0.07 -2.60 -1.97", "Zr -1.84 3.27 0.32", "Zr -3.75 -0.05 0.34", "Zr 1.77 3.03 -0.06", "Zr -1.74 -3.06 -0.05", "Zr 3.80 0.03 -0.43", "Zr 1.87 -3.31 -0.42", "S -3.69 2.13 1.70", "S 3.73 -2.16 -1.79"], "next_states_found": [{"higher_by_eV": {"HSE06": 0.04}, "net_spin_μB": 2, "structure": "One Zr lies 1.34 Å along the normal and 0.50 Å sideways from a site of Zr, with 4 S at 2.45 (×2), 2.47 and 2.53 Å, 1 Ti at 2.72 Å and 4 Zr at 3.54 (×2) and 3.95 (×2) Å. From it, that site's other neighbours are 2 S at 4.19 Å. One Ti lies 1.09 Å along the normal and 0.53 Å sideways from a site of Zr, with 4 S at 2.33 (×2), 2.37 and 2.46 Å and 5 Zr at 2.72, 3.43 (×2) and 3.88 (×2) Å. The sheet bends by 0.4 Å across the cell."}, {"higher_by_eV": {"HSE06": 0.4}, "net_spin_μB": 4, "structure": "One Zr lies 1.27 Å along the normal and 0.50 Å sideways from a site of Zr, with 4 S at 2.44 (×2) and 2.48 (×2) Å, 1 Ti at 2.78 Å and 4 Zr at 3.55 (×2) and 3.96 (×2) Å. From it, that site's other neighbours are 2 S at 4.19 Å. One Ti lies 1.11 Å along the normal and 0.79 Å sideways from a site of Zr, with 4 S at 2.38 (×2), 2.48 and 2.51 Å and 5 Zr at 2.78, 3.25 (×2) and 3.93 (×2) Å. The sheet bends by 0.3 Å across the cell."}]}], "lowest_neutral_shapes_of_the_search": [{"method": "r²SCAN+rVV10, roughly, in the small cell", "above_the_lowest_eV": 0.0, "net_spin_μB": 0, "structure": "One Zr lies 1.34 Å along the normal and 0.48 Å sideways from a site of Zr, with 4 S at 2.46 (×2), 2.49 and 2.58 Å, 1 Ti at 2.69 Å and 4 Zr at 3.54, 3.56 and 3.88 (×2) Å. From it, that site's other neighbours are 2 S at 4.19 Å. One Ti lies 1.08 Å along the normal and 0.53 Å sideways from a site of Zr, with 4 S at 2.32 (×2), 2.38 and 2.49 Å and 5 Zr at 2.69, 3.42 (×2), 3.78 and 3.81 Å. The sheet bends by 0.2 Å across the cell."}, {"method": "r²SCAN+rVV10, roughly, in the small cell", "above_the_lowest_eV": 0.19, "net_spin_μB": 0, "structure": "One Zr lies 1.34 Å along the normal and 0.67 Å sideways from a site of Zr, with 4 S at 2.43 (×2), 2.49 and 2.51 Å, 1 Ti at 2.84 Å and 4 Zr at 3.45 (×2), 4.04 and 4.09 Å. From it, that site's other neighbours are 2 S at 4.19 and 4.24 Å. One Ti lies 1.12 Å along the normal and 0.63 Å sideways from a site of Zr, with 4 S at 2.30 (×2), 2.36 and 2.42 Å and 5 Zr at 2.84, 3.38 (×2), 3.96 and 4.02 Å. The sheet bends by 0.2 Å across the cell."}, {"method": "r²SCAN+rVV10, roughly, in the small cell", "above_the_lowest_eV": 1.11, "net_spin_μB": 2, "structure": "One Zr lies 1.20 Å along the normal and 0.66 Å sideways from a site of Zr, with 5 S at 2.43, 2.50 (×2) and 2.71 (×2) Å, 1 Ti at 2.63 Å and 4 Zr at 3.41 (×2) and 3.92 (×2) Å. From it, that site's other neighbours are 1 S at 4.79 Å. One Ti lies 0.93 Å along the normal and 0.74 Å sideways from a site of Zr, with 5 S at 2.31, 2.43 (×2) and 2.65 (×2) Å and 5 Zr at 2.63, 3.26 (×2) and 3.83 (×2) Å. Around a taken site of Zr, S–S has closed from 3.68 to 3.04 Å, S–S has closed from 3.58 to 3.14 Å (×2) and S–S has closed from 3.68 to 3.19 Å. The sheet bends by 0.3 Å across the cell."}], "the_same_neutral_atoms_as_another_defect": {"lower_by_eV": {"HSE06": 0.77, "r²SCAN+rVV10": 0.73}, "method": "HSE06", "net_spin_μB": 2, "structure": "One Ti lies 0.90 Å beyond the sheet's outer plane of atoms, in line with a site of S on the sheet's far side along the normal, with 3 S at 2.33 (×2) and 2.35 Å and 3 Zr at 3.11 and 3.20 (×2) Å."}, "run_times": ["r²SCAN+rVV10 single point in our DFT code (36 atoms): 11 s on 4 vCPUs (AMD EPYC).", "r²SCAN+rVV10 rough relaxations of the search, up to eight in turn, in our DFT code, 18 runs (37 atoms): 52 to 893 s each on 4 vCPUs (AMD EPYC 9755).", "relaxations with a learned potential, and not DFT (37 atoms): 9 s on one shared H100.", "r²SCAN+rVV10 single point in our DFT code, 5 runs (108 to 109 atoms): 29 to 133 s each on 16 vCPUs (AMD EPYC, AMD EPYC 9755).", "r²SCAN+rVV10 relaxation in our DFT code, 13 runs (109 atoms): 111 to 306 s each on 16 vCPUs (AMD EPYC 9755, Intel Xeon 6975P-C, Intel Xeon Platinum 8488C).", "HSE06 single point in our DFT code (108 atoms): 15 s on one H200.", "HSE06 relaxation in our DFT code, 13 runs (109 atoms): 15 to 38 s each on one H100.", "r²SCAN+rVV10 search for a lower electronic state in our DFT code, 5 runs (109 atoms): 318 to 663 s each on 16 vCPUs (AMD EPYC 9755, Intel Xeon 6975P-C).", "HSE06 search for a lower electronic state in our DFT code, 4 runs (109 atoms): 34 to 66 s each on one H100.", "screened hybrid single point in our DFT code (108 atoms): 24 s on one H100.", "screened hybrid single point with a search for a lower electronic state in our DFT code, 3 runs (109 atoms): 52 to 90 s each on one H100.", "rev-vdW-DF2 single point in our DFT code (108 atoms): 21 s on 16 vCPUs (AMD EPYC).", "rev-vdW-DF2 relaxation with a search for a lower electronic state in our DFT code, 3 runs (109 atoms): 132 to 448 s each on 16 vCPUs (AMD EPYC 9755, Intel Xeon 6975P-C).", "r²SCAN+rVV10 spin–orbit single point in our DFT code (108 atoms): 16 s on one H200.", "r²SCAN+rVV10 spin–orbit single point with a search for a lower electronic state in our DFT code, 3 runs (109 atoms): 22 to 32 s each on one H100."]}